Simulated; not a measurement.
{"formula": "Zr5VFe4", "space_group": "P4/mmm", "property": "plasma frequency and Fermi velocity", "method": {"name": "r²SCAN", "program": "The DFT code and BoltzTraP2 26.3.1", "known_error": "In our tests on 28 metals, its plasma frequencies missed the measured ones by 13% in the median and were mostly too high, most of all in the magnets Fe and FeSn, at 1.7 and 2.6 times the measured."}, "notes": ["BoltzTraP2 interpolated the bands from 2990 irreducible k-points. The sums over the Fermi surface are at 300 K, without spin–orbit coupling. The plasma frequency is Drude's, unscreened. All electrons are taken to have one mean free path λ, which isn't calculated. Correlations that make electrons heavier are left out.", "These are the figures of the magnetic order that is given, and can change much with that order.", "The remaining notes are on the crystal's structure and ground state.", "r²SCAN puts the magnetic metals Cr, Fe and Co too low in energy beside many of their compounds, so one that has been made can seem unstable, most of all where that element is among its competing phases.", "r²SCAN can give a metal moments that are too large, or that the real one lacks, and can choose the wrong order."], "values": {"plasma_frequency_eV": 2.96, "rms_fermi_velocity_1e5_m_per_s": 3.5, "resistivity_times_mean_free_path_1e-16_ohm_m2": 22.8, "lowest_plasma_frequency_eV": 1.93, "highest_plasma_frequency_eV": 3.35, "resistivity_times_mean_free_path_along_best_axis_1e-16_ohm_m2": 18.2, "resistivity_times_mean_free_path_along_worst_axis_1e-16_ohm_m2": 46.3, "spin_polarisation_of_current_percent": 8}, "structure": {"cell": {"a": 3.238, "c": 16.078}, "sites": [["Zr", "1a", 0, 0, 0], ["Zr", "2g", 0, 0, 0.1948], ["Zr", "2g", 0, 0, 0.3892], ["V", "1d", 0.5, 0.5, 0.5], ["Fe", "2h", 0.5, 0.5, 0.099], ["Fe", "2h", 0.5, 0.5, 0.2952]], "relaxed_in": "r²SCAN", "starting_structure": "a guess, made by putting other elements into a known structure and scaling its cell"}, "ground_state": {"method": "r²SCAN", "program": "dft", "energy_above_hull_meV_per_atom": 96, "magnetic_order": "ferrimagnetic"}, "notes_on_the_results": {"notes": ["The plasma frequency is 3.35 eV in the ab plane and 1.93 along c, with a root mean square of 2.96.", "The resistivity times λ is 18.2 × 10⁻¹⁶ Ω m² in the ab plane and 46.3 along c, with a harmonic mean of 22.8.", "The mean plasma frequency is 2.17 eV for the spin of the positive moments and 2.00 eV for the spin of the negative moments, which add in squares. In these sums the two spins have 0.18 and 0.28 states per eV and atom, with root-mean-square velocities of 4.12 and 3.03 × 10⁵ m/s. With one relaxation time, the current's spin polarisation is 8%, in favour of the spin of the positive moments."]}, "run_times": {"this_property": ["r²SCAN single point with band energies, 22 runs (20 atoms, 256 k-points, spin-polarised): from 32 s (bands at 72 k-points) to 2.6 min (bands at 334 k-points) on 16 vCPUs (AMD EPYC), summing to 42 min.", "BoltzTraP2, band interpolation and Boltzmann transport, 6 runs (20 atoms, 27 bands): from 5 s (30 irreducible k-points) to 69 s (2,990 irreducible k-points) on 4 vCPUs (AMD EPYC), summing to 1.8 min.", "Together these used 11 vCPU-hours."]}}